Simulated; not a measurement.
{"title": "HCl turning OH into H₂O, with H₂O as the proton's relay, on amorphous Ta₂O₅ with 4.7 OH per nm²", "sort": "an anion's removal by an acid", "process": "chemical etching, by neutral molecules or atoms in a vacuum, with no ions, light or solvent", "equation": "*Ta + *OH + HCl(g) + H₂O(g) → *Ta–Cl + H₂O(g) + H₂O(g)", "notation": "A star marks an atom that is bound to the rest of the solid, a dot a dangling bond, and (g) one molecule or atom in the gas.", "surface": "amorphous Ta₂O₅ with 4.7 OH per nm².", "molecules": ["HCl, hydrogen chloride", "H₂O, water"], "series": [{"series": "A molecule parts over two of the surface's atoms (the proton's relay: H₂O; the surface: amorphous Ta₂O₅ with 4.7 OH per nm²; the atoms to which its halves are drawn: Ta and OH)", "what_changes": "the etchant", "here": "HCl"}, {"series": "A molecule parts over two of the surface's atoms (the etchant: HCl; the surface: amorphous Ta₂O₅ with 4.7 OH per nm²; the atoms to which its halves are drawn: Ta and OH)", "what_changes": "the proton's relay", "here": "H₂O"}, {"series": "A molecule parts over two of the surface's atoms (the etchant: HCl; the proton's relay: H₂O; the atoms to which its halves are drawn: a cation and OH)", "what_changes": "the surface and its site", "here": "amorphous Ta₂O₅ with 4.7 OH per nm²; Ta and OH"}], "method": {"slab": "The slab was cut from a glass that the learned potential PET-MAD-S 1.6 quenched from the melt, and that r²SCAN+rVV10 relaxed to zero stress. Its lower part is held, and carries three split water molecules. That potential placed the water, and annealed the slab, and r²SCAN+rVV10 then chose among several forms. For this record DFT relaxed all but the 49 held atoms of the slab's 102 (Ta₂₄H₁₂O₆₆), in a periodic cell of 11.13 by 11.42 Å at 92° (1.27 nm²) that is 27.5 Å high. The cell's sides and the held atoms' places were set beforehand, with our DFT code, another plane-wave PAW code.", "dft": "Plane-wave PAW DFT in VASP 6.6.1, with a cutoff of 500 eV, the Γ point alone, Gaussian smearing of 0.01 eV and a dipole correction. Each gas is one molecule in a box, at the same cutoff. The PAW datasets are VASP's Cl_h, H_GW, O_GW_new and Ta_sv_GW, whose projectors are applied in real space on slabs. Structures were converged on r²SCAN+rVV10's own forces, to 0.03 eV/Å unless a doubt says otherwise, by our optimiser, in which a learned potential only chooses the next point. Each energy is then a single point from a fresh start, with its total moment held at a whole number. Where a closed shell on a slab had orbitals that polarise easily, or a narrow gap, a start with opposed moments was tried too, and a triplet if that won, if the gap was narrow or, in r²SCAN+rVV10, if one atom had filled and empty levels close together. A molecule with a small gap was tried at other total moments. Other methods began from r²SCAN+rVV10's moments, and on a slab kept an open shell's total. The lowest state is given, and that search can miss a lower one. The values in HSE06-D3(BJ), rev-vdW-DF2 and RPBE are such single points on r²SCAN+rVV10's structures, and not those methods' own minima or saddles. RPBE has no dispersion term, so can put a state that dispersion binds, as it does a large adsorbed molecule, far too high. Short launches in RPBE start each run, seed its spins, and print the charges of r²SCAN+rVV10's orbitals, which they then hold still. Their energies and forces, of which VASP can warn, aren't used. HSE06's exact exchange is on VASP's coarser grid (PRECFOCK = Fast), which by an estimate puts about 1% of such cases off by 0.02 to 0.05 eV, or over 10% of a small value.", "search": "Paths were searched with the potential PET-MAD (PET-MAD-S 1.6, learned from r²SCAN without spin), with D3(BJ) added. From 10 choices of reacting atoms it relaxed 179 poses with the bonds half made, tried to climb from 28 of them to saddles, and drove the bonds from 16 other starts, and found 12 paths, repeats included. The choices were of these sorts: over two bonded atoms; over two atoms that aren't bonded. 7 of the lowest paths were then tried in DFT. The record gives one that runs downhill from the gas if there is one, and otherwise the lowest, preferring those without side reactions. Each saddle has a negative curvature in DFT, and was followed down on both sides. A lower path, or another reaction altogether, may exist. Any barrier between the gas and the path's start wasn't searched for in DFT. Beside those counts, a second search from 40 new starts, with another learned potential, offered DFT two further paths. The lowest product was also sought by a second search, from new starts.", "zero_point_terms": "They are harmonic, from the vibrations of 19 atoms at and around the reacting bonds, with all the others held. DFT's are from central differences of 0.03 Å, which soften the turning of an X–H, so that a free H₂'s or HF's reads up to about 200i cm⁻¹. "}, "known_errors": ["This sort of step hasn't been checked against measurements. Where 17 saddles from the same search were set against experiments, mostly for small molecules on silicon and metals, r²SCAN+rVV10's energy from the gas was off by 0.38 eV on average (70% of their mean size), and too low in 16. These checks, and any counts of repeated searches, are from calculations in our DFT code, another code. The quickest 26 of 28 steps that were searched afresh in both codes had the same sort of outcome, though in one a search found only a part of the path. Their r²SCAN+rVV10 barriers and other energies differed by a mean 0.018 eV (under 2%), and by at most 0.05 eV but for two reaction energies (0.13 and 0.28 eV), whose searches probably found different products. The other 2 weren't compared.", "In a random 44 steps with a whole barrier, a harder search from another seed moved that by a mean 0.04 eV (3%), and lowered no highest saddle by over 0.05 eV, but in two it found only a barrier 0.3 or 0.5 eV (5 or 48%) higher. Of eight with a partial or stray path, it lowered one by 1.05 eV (75% of those barriers' mean). Of 11 with no barrier, it gave a saddle in one. ", "Energies are electronic ones, extrapolated to no smearing, with no zero-point, thermal or entropy terms and no spin–orbit coupling. They hold for this slab and coverage, and the slab's size wasn't varied for this case."], "doubts": ["This is one patch of 1.3 nm² of one glass, whose sites differ from each other and from other patches'.", "Some of these results are doubtful; see the notes after them."], "reacting_bonds": {"mechanism_searched": "The molecule's Cl goes to Ta. Its H goes to OH, which leaves as H₂O. The proton goes by way of H₂O, which takes it and gives up one of its own.", "site_and_mechanism": "over two atoms that aren't bonded", "bonds_to_form": ["Ta83–Cl103", "O105–H104", "O97–H106"], "bonds_to_break": ["Cl103–H104", "O105–H106"], "bonds_free_to_break_or_stay": ["O97–Ta76"]}, "outcome": "One saddle was found on the path. The step's largest rise is from the adsorbed complex to the products apart.", "values": [{"quantity": "barrier, for a later part of the step", "definition": "The energy of the saddle less that of the adsorbed complex.", "eV": {"r²SCAN+rVV10": 0.12, "HSE06-D3(BJ)": 0.14, "rev-vdW-DF2": 0.14, "RPBE": 0.26}, "agreement": "The slab's 3 methods with dispersion span 0.02 eV, or 17% of r²SCAN+rVV10's value.", "zero_point_term_to_add_eV": {"r²SCAN+rVV10": 0.07}}, {"quantity": "saddle's energy from the gas, for a later part of the step", "definition": "The energy of the saddle less that of the reactants apart. It's negative where the saddle lies below the gas's level.", "eV": {"r²SCAN+rVV10": -1.11, "HSE06-D3(BJ)": -1.03, "rev-vdW-DF2": -0.99, "RPBE": -0.14}, "agreement": "The slab's 3 methods with dispersion agree on the sign, and span 0.12 eV, or 11% of r²SCAN+rVV10's value. RPBE, without dispersion, has the same sign as r²SCAN+rVV10.", "zero_point_term_to_add_eV": {"r²SCAN+rVV10": 0.24}}, {"quantity": "reverse barrier, for a part of the step", "definition": "The energy of the saddle less that of the path's end.", "eV": {"r²SCAN+rVV10": 0.1, "HSE06-D3(BJ)": 0.08, "rev-vdW-DF2": 0.07, "RPBE": -0.09}, "agreement": "The slab's 3 methods with dispersion span 0.03 eV. RPBE, without dispersion, has the opposite sign to r²SCAN+rVV10.", "zero_point_term_to_add_eV": {"r²SCAN+rVV10": -0.05}}, {"quantity": "largest rise", "definition": "Each method's own largest rise from one state to a later one, between the reactants and the products, among the states that it calculated. In r²SCAN+rVV10 it's from the adsorbed complex to the products apart. In r²SCAN+rVV10 its surface after the step lies 1.19 eV above the lowest product found, so a better way to the gas may need up to that much less.", "eV": {"r²SCAN+rVV10": 2.0, "HSE06-D3(BJ)": 1.86, "rev-vdW-DF2": 1.83, "RPBE": 1.21}, "agreement": "The slab's 3 methods with dispersion span 0.17 eV, or 8% of r²SCAN+rVV10's value.", "zero_point_term_to_add_eV": {"r²SCAN+rVV10": -0.09}}, {"quantity": "adsorption energy", "definition": "The energy of the adsorbed complex less that of the reactants apart. It's negative where the gas binds, before it reacts. Only places near the reacting sites were searched.", "eV": {"r²SCAN+rVV10": -1.24, "HSE06-D3(BJ)": -1.17, "rev-vdW-DF2": -1.13, "RPBE": -0.4}, "agreement": "The slab's 3 methods with dispersion agree on the sign, and span 0.11 eV, or 9% of r²SCAN+rVV10's value. RPBE, without dispersion, has the same sign as r²SCAN+rVV10.", "zero_point_term_to_add_eV": {"r²SCAN+rVV10": 0.17}}, {"quantity": "reaction energy", "definition": "The energy of the products apart less that of the reactants apart. It's negative where the step releases energy. The surface after was relaxed from this path's end, and may not be in its lowest form.", "eV": {"r²SCAN+rVV10": 0.77, "HSE06-D3(BJ)": 0.68, "rev-vdW-DF2": 0.7, "RPBE": 0.81}, "agreement": "The slab's 3 methods with dispersion agree on the sign, and span 0.09 eV, or 12% of r²SCAN+rVV10's value. RPBE, without dispersion, has the same sign as r²SCAN+rVV10.", "zero_point_term_to_add_eV": {"r²SCAN+rVV10": 0.07}}, {"quantity": "reaction energy to the lowest product found", "definition": "The same equation's energy, to the lowest product of a separate search over sites and conformers, which a learned potential proposed and DFT relaxed. No path to that product was calculated. This case's series take this value. Its route or site: over two bonded atoms. In it Ta76 is bonded to O80, O58, O81, O55, O65 and Cl103; Cl103 is bonded to Ta76.", "eV": {"r²SCAN+rVV10": -0.42, "HSE06-D3(BJ)": -0.54, "rev-vdW-DF2": -0.41, "RPBE": -0.4}, "agreement": "The slab's 3 methods with dispersion agree on the sign, and span 0.13 eV, or 31% of r²SCAN+rVV10's value. RPBE, without dispersion, has the same sign as r²SCAN+rVV10."}, {"quantity": "reaction energy before anything leaves", "definition": "The energy of the path's end less that of the reactants apart.", "eV": {"r²SCAN+rVV10": -1.21, "HSE06-D3(BJ)": -1.11, "rev-vdW-DF2": -1.06, "RPBE": -0.05}, "agreement": "The slab's 3 methods with dispersion agree on the sign, and span 0.15 eV, or 12% of r²SCAN+rVV10's value. RPBE, without dispersion, has the same sign as r²SCAN+rVV10.", "zero_point_term_to_add_eV": {"r²SCAN+rVV10": 0.28}}, {"quantity": "desorption energy of what leaves", "definition": "The energy of the products apart less that of the path's end. It includes the surface's relaxation afterwards, and no barrier to it was searched for. In r²SCAN+rVV10 its surface after the step lies 1.19 eV above the lowest product found, so a better way to the gas may need up to that much less.", "eV": {"r²SCAN+rVV10": 1.98, "HSE06-D3(BJ)": 1.8, "rev-vdW-DF2": 1.76, "RPBE": 0.86}, "agreement": "The slab's 3 methods with dispersion agree on the sign, and span 0.22 eV, or 11% of r²SCAN+rVV10's value. RPBE, without dispersion, has the same sign as r²SCAN+rVV10.", "zero_point_term_to_add_eV": {"r²SCAN+rVV10": -0.21}}], "notes": ["No rate is given, since the barrier or the vibrations that were calculated don't support one."], "states": {"about": "All of these are r²SCAN+rVV10's, unless a key names another method. An atom's number is its place in the cell, and a bonded neighbour is any atom within about 1.3 times the sum of the covalent radii, which at a saddle can be a mere contact. Energies count from the surface before the step, with any arriving gas far away. An imaginary wavenumber is from DFT's curvature along a direction that the optimiser's model gave, so its size is roughly a lower limit. Stiff vibrations are the harmonic ones above 1300 cm⁻¹, of the atoms around the reacting bonds alone. A slab's gap and edges are those of the whole thin slab at its k-points, surface states and underside included, so they aren't the material's own. Where a molecule has no bound empty level, its LUMO is a state of its box. The dipole is the whole cell's, and is positive where its positive end is on top. Bader's charges are from VASP's smooth valence density, in basins that critic2 found, and in tests lay up to 0.23 e from those of our DFT code (about 6% of Si's, and 10% of H's). ", "in_order": [{"state": "the surface before the step", "is": "a minimum", "lengths_Å": {"O97–Ta76": 1.98}, "stiff_vibrations_per_cm": [3814], "bonded_neighbours_Å": {"Ta76": "O80 1.88, O58 1.93, O97 1.98, O81 2.01, O55 2.02, O65 2.14", "Ta83": "O70 1.90, O100 1.90, O80 1.90, O73 2.04, O84 2.09, O64 2.10", "O97": "H98 0.96, Ta76 1.98"}, "bader_charges_e": {"Ta76": 3.0, "Ta83": 2.99, "O97": -1.24}, "gap_eV": {"r²SCAN+rVV10": 3.73, "HSE06-D3(BJ)": 4.8}, "band_edges_from_the_vacuum_eV": {"r²SCAN+rVV10": {"highest_filled": -6.64, "lowest_empty": -2.91}, "HSE06-D3(BJ)": {"highest_filled": -7.42, "lowest_empty": -2.62}}, "dipole_e_Å": 0.36}, {"state": "the first arriving gas", "is": "a molecule of HCl", "lengths_Å": {"Cl103–H104": 1.28}, "stiff_vibrations_per_cm": [2979], "bonded_neighbours_Å": {"Cl103": "H104 1.28", "H104": "Cl103 1.28"}, "bader_charges_e": {"Cl103": -0.3, "H104": 0.3}, "homo_lumo_gap_eV": {"r²SCAN+rVV10": 7.79, "HSE06-D3(BJ)": 8.3}}, {"state": "the second arriving gas", "is": "a molecule of H₂O", "lengths_Å": {"O105–H106": 0.96}, "stiff_vibrations_per_cm": [1629, 3778, 3882], "bonded_neighbours_Å": {"O105": "H106 0.96, H107 0.96", "H106": "O105 0.96"}, "bader_charges_e": {"O105": -1.25, "H106": 0.62}, "homo_lumo_gap_eV": {"r²SCAN+rVV10": 7.19, "HSE06-D3(BJ)": 7.95}}, {"state": "the adsorbed complex", "is": "a minimum off the path, the lowest that was found with the gas whole, which may lie at another site", "energy_eV": -1.24, "lengths_Å": {"O105–H104": 1.57, "Cl103–H104": 1.35, "O105–H106": 1.0, "H106–O71": 1.69, "Cl103–H99": 2.11}, "stiff_vibrations_per_cm": [1648, 2014, 3144, 3670, 3814], "bonded_neighbours_Å": {"O71": "Ta62 1.94, Ta74 2.02", "H99": "O82 0.98", "Cl103": "H104 1.35", "H104": "Cl103 1.35", "O105": "H107 0.97, H106 1.00", "H106": "O105 1.00"}, "bader_charges_e": {"O71": -1.24, "H99": 0.69, "Cl103": -0.47, "H104": 0.44, "O105": -1.28, "H106": 0.67, "sum over the atoms from the gas": 0.01}, "gap_eV": {"r²SCAN+rVV10": 3.74, "HSE06-D3(BJ)": 4.81}, "dipole_e_Å": -0.06}, {"state": "the path's start", "is": "a minimum", "energy_eV": -1.22, "lengths_Å": {"Ta83–Cl103": 3.89, "O105–H104": 1.01, "O97–H106": 1.09, "Cl103–H104": 1.96, "O105–H106": 1.36, "O97–Ta76": 2.14}, "other_bonds_since_the_reactants": "Ta62–O84 formed"}, {"state": "the saddle", "is": "a saddle", "energy_eV": -1.11, "lengths_Å": {"Ta83–Cl103": 3.09, "O105–H104": 1.0, "O97–H106": 1.05, "Cl103–H104": 2.0, "O105–H106": 1.44, "O97–Ta76": 2.17}, "angles_deg": {"H104–Cl103–Ta83": 83, "Cl103–H104–O105": 163, "H106–O105–H104": 99, "O105–H106–O97": 174, "Ta76–O97–H106": 125}, "stiff_vibrations_per_cm": [1618, 1666, 2295, 3076, 3760, 3811], "bonded_neighbours_Å": {"Ta76": "O58 1.85, O80 1.89, O81 1.96, O55 2.02, O65 2.14, O97 2.17", "Ta83": "O70 1.88, O80 1.91, O100 1.97, O73 1.98, O64 2.11, O84 2.31, Cl103 3.09", "O97": "H98 0.96, H106 1.05, Ta76 2.17", "Cl103": "Ta83 3.09", "H104": "O105 1.00", "O105": "H107 0.97, H104 1.00", "H106": "O97 1.05"}, "bader_charges_e": {"Ta76": 2.99, "Ta83": 2.98, "O97": -1.34, "Cl103": -0.72, "H104": 0.67, "O105": -1.32, "H106": 0.69}, "gap_eV": {"r²SCAN+rVV10": 2.84, "HSE06-D3(BJ)": 3.71}, "dipole_e_Å": -0.13, "other_bonds_since_the_reactants": "Ta62–O84 formed"}, {"state": "the path's end", "is": "a minimum", "energy_eV": -1.21, "lengths_Å": {"Ta83–Cl103": 2.63, "O105–H104": 0.98, "O97–H106": 1.01, "Cl103–H104": 2.21, "O105–H106": 1.57, "O97–Ta76": 2.22}, "stiff_vibrations_per_cm": [1637, 1689, 2817, 3463, 3592, 3730], "bonded_neighbours_Å": {"Ta76": "O58 1.85, O80 1.87, O81 1.96, O55 2.01, O65 2.16, O97 2.22", "Ta83": "O70 1.89, O80 1.94, O100 2.01, O73 2.03, O64 2.11, O84 2.34, Cl103 2.63", "O97": "H98 0.97, H106 1.01, Ta76 2.22", "Cl103": "Ta83 2.63", "H104": "O105 0.98", "O105": "H107 0.97, H104 0.98", "H106": "O97 1.01"}, "bader_charges_e": {"Ta76": 2.97, "Ta83": 2.96, "O97": -1.34, "Cl103": -0.67, "H104": 0.65, "O105": -1.28, "H106": 0.7}, "gap_eV": {"r²SCAN+rVV10": 3.35, "HSE06-D3(BJ)": 4.3}, "dipole_e_Å": 0.0, "other_bonds_since_the_reactants": "Ta62–O84 formed"}, {"state": "the surface after the step", "is": "a minimum", "lengths_Å": {"Ta83–Cl103": 2.48}, "bonded_neighbours_Å": {"Ta76": "O58 1.80, O80 1.86, O81 1.96, O55 2.01, O65 2.10", "Ta83": "O70 1.90, O80 1.98, O100 2.00, O73 2.06, O64 2.07, O84 2.56, Cl103 2.48", "Cl103": "Ta83 2.48"}, "bader_charges_e": {"Ta76": 2.9, "Ta83": 2.95, "Cl103": -0.64}, "gap_eV": {"r²SCAN+rVV10": 3.21, "HSE06-D3(BJ)": 4.17}, "band_edges_from_the_vacuum_eV": {"r²SCAN+rVV10": {"highest_filled": -6.71, "lowest_empty": -3.49}, "HSE06-D3(BJ)": {"highest_filled": -7.38, "lowest_empty": -3.21}}, "dipole_e_Å": -0.02, "other_bonds_since_the_reactants": "Ta62–O84 formed, and Ta83–O84 parted"}, {"state": "the first leaving gas", "is": "a molecule of H₂O", "lengths_Å": {"O97–H106": 0.96}, "stiff_vibrations_per_cm": [1637, 3786, 3888], "bonded_neighbours_Å": {"O97": "H98 0.96, H106 0.96", "H106": "O97 0.96"}, "bader_charges_e": {"O97": -1.24, "H106": 0.62}, "homo_lumo_gap_eV": {"r²SCAN+rVV10": 7.19, "HSE06-D3(BJ)": 7.96}}, {"state": "the second leaving gas", "is": "a molecule of H₂O", "lengths_Å": {"O105–H104": 0.96}, "stiff_vibrations_per_cm": [1630, 3780, 3884], "bonded_neighbours_Å": {"H104": "O105 0.96", "O105": "H104 0.96, H107 0.96"}, "bader_charges_e": {"H104": 0.62, "O105": -1.24}, "homo_lumo_gap_eV": {"r²SCAN+rVV10": 7.19, "HSE06-D3(BJ)": 7.96}}]}, "structures": {"about": "Positions in Å of the reacting groups and the atoms that hold them, with the vacuum along +z. The minima and saddles are r²SCAN+rVV10's. The slab is periodic in its plane, so two bonded atoms may be printed a cell apart.", "the path's start": "O55 2.92 4.62 12.97; O58 1.34 6.81 12.49; O64 5.62 7.09 15.30; O65 0.80 3.93 13.85; O70 2.96 10.03 14.91; O73 4.82 8.93 13.29; Ta76 1.72 5.85 14.04; O80 2.97 7.11 14.71; O81 0.15 6.57 14.95; Ta83 4.15 8.55 15.12; O84 6.07 9.63 15.43; O97 2.31 4.87 15.85; H98 1.89 4.04 16.09; O100 4.15 8.70 17.02; Cl103 1.44 8.63 17.92; H104 2.31 6.87 17.97; O105 2.95 6.09 17.87; H106 2.61 5.41 16.74; H107 3.80 6.54 17.75", "the saddle": "O55 2.92 4.63 12.95; O58 1.33 6.80 12.47; O64 5.62 7.13 15.29; O65 0.80 3.93 13.85; O70 3.04 10.12 14.97; O73 4.73 8.88 13.33; Ta76 1.72 5.85 14.01; O80 3.01 7.08 14.66; O81 0.15 6.57 14.93; Ta83 4.09 8.57 15.18; O84 6.10 9.69 15.35; O97 2.31 4.82 15.82; H98 1.83 4.03 16.08; O100 4.52 8.74 17.09; Cl103 1.70 8.43 17.13; H104 2.64 6.79 17.76; O105 3.23 5.98 17.81; H106 2.75 5.27 16.65; H107 4.12 6.34 17.69", "the path's end": "O55 2.91 4.63 12.91; O58 1.31 6.77 12.42; O64 5.59 7.14 15.29; O65 0.79 3.95 13.81; O70 3.10 10.20 15.04; O73 4.69 8.92 13.36; Ta76 1.76 5.88 13.98; O80 3.03 7.15 14.51; O81 0.19 6.56 14.93; Ta83 4.07 8.60 15.27; O84 6.12 9.73 15.32; O97 2.69 4.68 15.59; H98 3.13 3.88 15.26; O100 4.76 8.80 17.14; Cl103 2.09 8.17 16.95; H104 3.32 6.48 17.66; O105 3.98 5.76 17.54; H106 3.26 5.07 16.33; H107 4.77 6.23 17.24"}, "notes_on_the_results": {"doubts": ["At the path's start Cl103–H104 and O105–H106 parted already. No saddle was located for that, and one may lie higher.", "By the path's start O100 has already moved by over 1 Å, with Ta62–O84 formed. No saddle was located for that, and one may lie higher."]}, "run_times": ["search for the step's paths with the learned potential PET-MAD and D3(BJ) (107 atoms): 5,984 s on 16 vCPUs (AMD EPYC).", "starts for a second search with the learned potential PET-MAD and D3(BJ) (107 atoms): 444 s on 8 vCPUs (AMD EPYC).", "searches for saddles and their ends with a learned potential, and not DFT (107 atoms): 155 s on one shared H100.", "single points on a second search's paths with the learned potential PET-MAD and D3(BJ) (107 atoms): 159 s on 4 vCPUs (Intel Xeon).", "r²SCAN+rVV10 relaxation in VASP, with the learned potential PET-MAD choosing the steps, 14 runs (101 to 107 atoms): 384 to 1,065 s each on 32 vCPUs (AMD EPYC, Intel Xeon).", "r²SCAN+rVV10 single point in VASP, after a rough start in RPBE, 17 runs (101 to 107 atoms): 263 to 723 s each on 32 vCPUs (AMD EPYC, Intel Xeon).", "r²SCAN+rVV10 relaxation of a molecule in VASP, with the learned potential PET-MAD choosing the steps, 4 runs (2 to 3 atoms): 57 to 136 s each on 8 vCPUs (AMD EPYC, Intel Xeon).", "r²SCAN+rVV10 single point of a molecule in VASP, after a rough start in RPBE, 4 runs (2 to 3 atoms): 91 to 98 s each on 8 vCPUs (AMD EPYC, Intel Xeon).", "r²SCAN+rVV10 search for saddles and their ends in VASP, with the learned potential PET-MAD choosing the steps (107 atoms): 7,958 s on 32 vCPUs (AMD EPYC).", "search for the lowest product with the learned potential PET-MAD and D3(BJ), 2 runs (104 to 107 atoms): 585 to 586 s each on 16 vCPUs (AMD EPYC).", "first guesses at the step's saddles with the learned potential PET-MAD and D3(BJ) (104 atoms): 526 s on 16 vCPUs (AMD EPYC).", "relaxations with a learned potential, and not DFT (101 atoms): 32 s on one shared H100.", "checks of the proposed structures with the learned potential PET-MAD and D3(BJ) (104 atoms): 58 s on 8 vCPUs (AMD EPYC).", "relaxations with the learned potential PET-MAD and D3(BJ) (101 atoms): 138 s on 8 vCPUs (AMD EPYC).", "rev-vdW-DF2 single point in VASP, after a rough start in RPBE, 6 runs (101 to 107 atoms): 223 to 744 s each on 16 vCPUs (AMD EPYC, Intel Xeon).", "RPBE single point in VASP, after a rough start in RPBE, 6 runs (101 to 107 atoms): 209 to 637 s each on 16 vCPUs (AMD EPYC, Intel Xeon).", "HSE06-D3(BJ) single point in VASP, after a rough start in RPBE, 6 runs (101 to 107 atoms): 647 to 1,278 s each on 32 vCPUs (AMD EPYC, Intel Xeon).", "rev-vdW-DF2 single point of a molecule in VASP, after a rough start in RPBE, 4 runs (2 to 3 atoms): 36 to 48 s each on 8 vCPUs (AMD EPYC, Intel Xeon).", "RPBE single point of a molecule in VASP, after a rough start in RPBE, 4 runs (2 to 3 atoms): 18 to 26 s each on 8 vCPUs (AMD EPYC, Intel Xeon).", "HSE06-D3(BJ) single point of a molecule in VASP, after a rough start in RPBE, 4 runs (2 to 3 atoms): 25 to 37 s each on 8 vCPUs (AMD EPYC, Intel Xeon).", "r²SCAN+rVV10 force constants by finite differences in VASP, 5 runs (101 to 107 atoms): 6,930 to 17,890 s each on 32 vCPUs (AMD EPYC, Intel Xeon).", "r²SCAN+rVV10 force constants by finite differences in VASP, 4 runs (2 to 3 atoms): 359 to 425 s each on 8 vCPUs (AMD EPYC, Intel Xeon)."]}